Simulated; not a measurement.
{"step": "Mo((CH3)3CN)* → Mo* + (CH3)3CN*", "face": "β-Mo₂N(001)", "about": "Part of a network of reactions for the thermal atomic layer deposition of Mo2N on itself. The slab was cut from the crystal at rev-vdW-DF2's lattice (a = 4.244, c = 7.987 Å), and is 10.3 Å thick, with its lowest 67% of atoms held and Mo and N outermost. In rev-vdW-DF2 it had the lowest surface energy of 12 endings with the film's own formula, of 8 low-index faces that aren't polar, each in its smallest cell. In rev-vdW-DF2's tests of this slab with Cl, CO and an adatom, a finer k-mesh than the energies' moved an energy of adsorption by up to 0.03 eV (1.3%), a wider cell (where the site was the same) by 0.01 eV (0.4%), and more held layers by 0.01 eV (0.6%), where the percentages are of those energies' mean size. In rev-vdW-DF2 3.5% of the bulk crystal's phonon modes are imaginary, down to 125i cm⁻¹, so it may distort, though this slab didn't. By that functional's static energies this ending would take up more N wherever the film is stable, so a lone fragment here binds to a face that would probably be partly covered. Vibrations are taken on a rigid slab, so by the reduced mass the stretch of a bond to one of its N, other than H's, can be a quarter or more too low. The film is taken to be this form of the crystal, though it may grow in another, or be amorphous.", "method": "Plane-wave PAW DFT in our DFT code. rev-vdW-DF2 made the structures and vibrations, from starts that learned potentials proposed, and r²SCAN+rVV10, optB88-vdW and RPBE are single points on those structures. optB88-vdW is close kin to rev-vdW-DF2, so their agreement shows little, and RPBE has no dispersion, so it binds large fragments too weakly. A star marks what is adsorbed. Each fragment is alone in its cell on a clean face, where a film that grows is crowded and rough. Energies are electronic, with no zero-point energy unless they say so. The slab is Mo72N36, with its lowest 72 atoms held, in a cell of 1.08 nm² by 30 Å, with a dipole correction. Its k-mesh is 2×2 shifted for structures and 3×3 shifted for energies, which are extrapolated from a Gaussian smearing of 0.2 eV. Each energy had a search for lower electronic states. rev-vdW-DF2's also tested for a magnet, and the other methods have spin only where it found one. Wavenumbers are with the slab held still, so by the reduced mass the stretch of a bond to one of its atoms is too low, by up to about half where that atom is much the lighter. Reactants and products are each at their lowest found, and apart, from runs that aren't among those timed here. Atoms count as bonded within 1.22 times the sum of their covalent radii plus 0.1 Å, and hollows of different stacking aren't told apart.", "search": "The learned potential PET-MAD began 18 scans and 40 guesses with the bonds half made, and refined the lowest, which it also tried at 24 other places. Another learned potential climbed from 32 copies of the lowest tops. DFT tried 2 of the lowest paths, and a lower one may exist. Moves between sites and conformers are taken to be faster than the step. One calculator jumped between all these structures, which is the likely cause of any warning on its trajectory's energy.", "known_errors": ["Against 15 barriers of small molecules on Ru, Rh, Ir and NiAl, derived from measurements (three are those of functionals that match molecular beams, one of them RPBE), the mean absolute error was 0.41 eV (46% of the mean size) in rev-vdW-DF2, 0.50 (55%) in r²SCAN+rVV10, 0.35 (39%) in optB88-vdW and 0.16 (18%) in RPBE. On average rev-vdW-DF2 put the 7 from the gas 0.56 eV (77%) too low, the 5 splittings on the surface 0.29 eV (31%) too low and the 3 recombinations 0.28 eV (22%) too high. In rev-vdW-DF2, 29 differences between them of over 0.2 eV (0.87 on average) were 58% off, and 86% had the right sign. So rev-vdW-DF2 missed our pass mark (0.2 eV and 25%, with differences under 50% off and 85% right in sign). RPBE met it. Trends between faces are barely tested. No measured case had a halogen, a precursor or a large ligand, or was on Mo or a silicide.", "In all 26 whole reactions that were checked against tabulated enthalpies (of metal halides, carbonyls and RuO₄), all four methods put the way from the gaseous precursor to the film too far uphill, by a mean 1.6 to 1.9 eV a molecule (47% to 57% of the mean size). Their spread doesn't show this error, and how it's shared among the steps is unknown.", "A random 162 steps were searched again on PET-MAD alone, about three times as hard and from another seed. In rev-vdW-DF2 its top was over 0.1 eV lower (about 14% of a typical barrier) in 24, and that much higher in 11. Only 10 of the lower ones were converged saddles that lead to the products, and those were at most 0.5 eV lower.", "As a test of the program alone, VASP made r²SCAN+rVV10 single points on the same structures for 1099 steps of smaller fragments without spin. Its barriers differed from our DFT code's by a mean 0.004 eV (0.6% of their mean size), and by at most 0.03."], "outcome": "The top is a saddle that was converged on DFT's forces, with a negative curvature along its mode. DFT relaxations from its two sides gave the structures before and after it. Those could stop at 0.05 eV/Å, so either may be a shelf and no true minimum.", "top_above_the_reactants_eV": {"rev-vdW-DF2": 1.04, "r²SCAN+rVV10": 1.0, "optB88-vdW": 1.0, "RPBE": 0.93, "range": "0.11 eV, 11% of their mean size (0.04 eV without RPBE)"}, "reaction_energy_eV": {"rev-vdW-DF2": 0.34, "r²SCAN+rVV10": 0.53, "optB88-vdW": 0.34, "RPBE": 0.61, "range": "0.27 eV, 59% of their mean size (0.19 eV without RPBE)", "signs": "agree"}, "rates": {"about": "By transition-state theory, at kT/h over the highest in free energy of the top and the two sides, with no tunnelling, diffusion or count of equivalent paths. Where two fragments meet, a constant is per site, and is to be multiplied by both coverages. The adsorbate's atoms vibrate harmonically on a rigid slab, with imaginary modes and those under 50 cm⁻¹ raised to that, which understates the entropy of what is loosely bound.", "°C": [200, 300, 400], "forward": {"rev-vdW-DF2_zero_point_change_to_the_top_eV": 0.0, "rev-vdW-DF2_prefactor_over_the_top_at_300_°C_per_s": "1.3e+13", "log10_rate_constant_per_s": {"rev-vdW-DF2": [2.0, 4.0, 5.3], "r²SCAN+rVV10": [2.4, 4.3, 5.6], "optB88-vdW": [2.4, 4.3, 5.6], "RPBE": [3.2, 5.0, 6.2], "range": [1.2, 1.0, 0.9], "range_without_RPBE": [0.4, 0.3, 0.3]}}, "backward": {"rev-vdW-DF2_zero_point_change_to_the_top_eV": 0.01, "rev-vdW-DF2_prefactor_over_the_top_at_300_°C_per_s": "7.1e+12", "log10_rate_constant_per_s": {"rev-vdW-DF2": [5.3, 6.6, 7.5], "r²SCAN+rVV10": [7.7, 8.6, 9.2], "optB88-vdW": [5.7, 6.9, 7.8], "RPBE": [9.3, 9.9, 10.4], "range": [4.0, 3.3, 2.9], "range_without_RPBE": [2.4, 2.0, 1.7]}}}, "in_rev-vdW-DF2": {"apart": {"Mo((CH3)3CN)*": "Mo to 4 Mo; N to 1 Mo", "Mo*": "Mo to 5 Mo", "(CH3)3CN*": "N to 4 Mo"}, "along_the_path": {"before": {"eV_against_the_top_on_the_structures_mesh": -0.83, "parting_Mo1–N15_Å": 1.89, "bonded": "Mo to 5 Mo; N to 1 Mo"}, "top": {"eV_against_the_top_on_the_structures_mesh": 0.0, "parting_Mo1–N15_Å": 2.71, "bonded": "Mo to 5 Mo; N to 1 Mo"}, "after": {"eV_against_the_top_on_the_structures_mesh": -0.01, "parting_Mo1–N15_Å": 2.95, "bonded": "Mo to 5 Mo; N to 1 Mo"}}, "at_the_top": {"bonds_to_the_slab_Å": {"Mo1–Mo(s)": [2.48, 2.52, 2.52, 2.54, 3.1], "N15–Mo(s)": [1.77]}, "own_bonds_Å": {"C2–C6": 1.54, "C6–C7": 1.54, "C6–C11": 1.54, "C6–N15": 1.43}, "bader_charge_e": -0.6, "bader_charges_e": {"Mo1": 0.04, "C2": -0.01, "C6": 0.41, "C7": 0.02, "C11": 0.02, "N15": -1.08}, "work_function_eV": {"clean": 4.15, "with_it": 3.4}, "d_band_centre_of_the_bonded_atoms_when_clean_eV": -0.33, "largest_move_of_a_slab_atom_Å": 0.44, "wavenumbers_cm-1": "53i 28 39 48 91 139 157 178 223 229 272 290 339 349 486 520 529 780 885 897 932 1001 1008 1104 1185 1190 1207 1320 1338 1364 1418 1428 1429 1440 1441 1459 2867 2929 2933 2937 2986 3007 3011 3012 3014", "structure_Å": "Mo1 0.00 0.00 1.09; C2 0.95 -0.96 3.85; H3 0.96 -0.99 4.95; H4 -0.09 -1.17 3.52; H5 1.25 0.06 3.55; C6 1.91 -2.00 3.23; C7 1.48 -3.42 3.61; H8 2.15 -4.16 3.14; H9 0.45 -3.62 3.27; H10 1.52 -3.56 4.70; C11 3.36 -1.72 3.67; H12 4.04 -2.44 3.20; H13 3.45 -1.81 4.76; H14 3.66 -0.71 3.37; N15 1.83 -1.86 1.80; Mo(s) -0.08 0.06 -2.01; Mo(s) -1.56 -1.44 -0.27; Mo(s) 1.42 1.53 -0.26; Mo(s) -1.52 1.51 -0.25; Mo(s) 1.64 -1.64 0.05"}}, "doubts": ["Some of these results are doubtful; see the notes after them."], "notes_on_the_results": {"doubts": ["Mo((CH3)3CN)* had the program's warning on its electronic state: density in vacuum."]}, "run_times": ["a search for a fragment's poses with the learned potential PET-MAD (123 atoms): 1,123 s on 16 vCPUs (AMD EPYC).", "a search for a step's saddles with the learned potential PET-MAD (123 atoms): 1,476 s on 16 vCPUs (AMD EPYC).", "rev-vdW-DF2 search for a saddle and its ends in our DFT code, with the learned potential PET-MAD choosing the steps, 2 runs (123 atoms): 339 to 2,417 s each on 16 vCPUs (AMD EPYC, Intel Xeon).", "rev-vdW-DF2 relaxation of a slab in our DFT code (108 atoms): 56 s on 16 vCPUs (AMD EPYC).", "rev-vdW-DF2 single point on a slab in our DFT code, with a search for lower electronic states, 3 runs (108 to 123 atoms): 44 to 3,622 s each on 16 vCPUs (AMD EPYC, Intel Xeon).", "r²SCAN+rVV10 single point on a slab in our DFT code, with a search for lower electronic states, 2 runs (108 to 123 atoms): 206 to 951 s each on 16 vCPUs (AMD EPYC, Intel Xeon).", "optB88-vdW single point on a slab in our DFT code, with a search for lower electronic states, 2 runs (108 to 123 atoms): 107 to 286 s each on 16 vCPUs (Intel Xeon).", "RPBE single point on a slab in our DFT code, with a search for lower electronic states, 2 runs (108 to 123 atoms): 61 to 87 s each on 16 vCPUs (AMD EPYC).", "searches for saddles and their ends with a learned potential, and not DFT (123 atoms): 29 s on one shared H100.", "rev-vdW-DF2 force constants of an adsorbate by finite differences in our DFT code, 3 runs (123 atoms): 849 to 1,638 s each on 16 vCPUs (AMD EPYC, Intel Xeon)."]}